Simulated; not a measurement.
{"formula": "CsFeOsO6", "space_group": "P312", "property": "magnetic ground state among collinear orders", "method": {"name": "r²SCAN+U (U = 2.5 eV on Fe)", "program": "dft", "known_error": "On oxides and halides with a U in our tests, it told rightly whether a magnet has a net moment or is an antiferromagnet in 158 of 184, missed measured ordered moments by 0.3 μB on average, and gave an order to 10 of 11 that really have none. Its competing phases and elements may have used any of our builds. Put on one zero, their energies agreed within 0.13 meV per atom in nine of ten, but about one magnetic run in fifty ended in another state."}, "notes": ["The moments are spins alone, and a site's is that within a sphere whose radius is about 0.4 of its atom's shortest bond.", "The values with spin–orbit coupling rest on a further run, with no atom moved and the spins started along c. All the others leave it out.", "In our tests on oxides, the gap in r²SCAN with a U missed measured ones by 0.5 eV on average, and was about as often too wide as too narrow.", "The nearest spins form triangles, whose three spins can't all be opposed. So a non-collinear order, which this search leaves out, may be lower."], "caution": "Some of these results are doubtful; see the notes after them.", "values": {"magnetic_order": "antiferromagnetic", "kind_of_order_is_decided_in_this_method": true, "net_moment_μB_per_formula_unit": 0.0, "site_moments_μB": {"Fe": [3.92, -3.92], "O": [0.08, -0.08]}, "with_spin_orbit": {"sizes_of_spin_moments_μB": {"Fe": 3.92}}, "without_it_on_the_same_k_points": {"sizes_of_spin_moments_μB": {"Fe": 3.92}}, "list_of_orders": [{"order": "the ground state's order (spins opposed in 2/3 of the Fe–Fe pairs at 5.25 Å and none at 6.55 Å)", "energy_meV_per_magnetic_atom": -6.3}, {"order": "spins opposed in 2/3 of the Fe–Fe pairs at 5.25 Å and all at 6.55 Å", "energy_meV_per_magnetic_atom": -6.3}, {"order": "spins opposed in none of the Fe–Fe pairs at 5.25 Å and all at 6.55 Å", "energy_meV_per_magnetic_atom": 0.0}, {"order": "parallel spins", "energy_meV_per_magnetic_atom": 0}]}, "structure": {"cell": {"a": 5.245, "c": 6.551}, "sites": [["Cs", "1a", 0, 0, 0], ["Fe", "1d", "1/3", "2/3", 0.5], ["Os", "1f", "2/3", "1/3", 0.5], ["O", "6l", 0.4164, 0.0221, 0.6654]], "relaxed_in": "r²SCAN+U (U = 2.5 eV on Fe)", "starting_structure": "a calculated one from the Alexandria database"}, "ground_state": {"method": "r²SCAN+U", "program": "dft", "energy_above_hull_meV_per_atom": 124}, "notes_on_the_results": {"notes": ["By their coarse meshes of k-points, the list's energies can be several meV off.", "Spins are opposed in 2/3 of the Fe–Fe pairs at 5.25 Å and in none at 6.55 Å. The spins form alternating (100) layers, 4.5 Å apart.", "This is the lowest state found from five collinear starts. The list's distances and energies, per Fe, are from rougher runs with fewer k-points, on the structure relaxed from parallel spins. With the full k-points, and relaxed only where that promised a gain, this state lies 6.3 meV per Fe below parallel spins. Relaxing this order promised next to no gain, so its structure is the one to which the parallel start relaxed. The list leaves out the state without moments, which lies at +2313."]}}